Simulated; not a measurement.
{"film": "amorphous In–Ga–Zn oxide (In:Ga:Zn = 2:1:3)", "defect": "one F in place of an O", "series": "F atoms in place of O in amorphous In–Ga–Zn oxide (In:Ga:Zn = 2:1:3), from site to site", "method": "Plane-wave PAW DFT in our DFT code, at the one k-point (¼, ¼, ¼) and at the film's own fixed lattice. r²SCAN found the structures, with the middle of a smooth cutoff at 330 eV in the searches and then at 540 eV. HSE06, DD-PBE0 and HISS are single points at those structures, at 510 eV. DD-PBE0 has 1/ε∞ = 0.26 of exact exchange, by the film's calculated ε∞, and HISS is a double range-separated hybrid. An even number of electrons was relaxed without spin, and then tested for a lower magnetic state in r²SCAN, but not in the hybrids. \"HSE06, relaxed\" is no single point, but has each structure converged again in HSE06. At each charge DFT relaxed starting structures about the site. Where a first round of those gave a form of the wanted sort, with an even number of electrons, a learned potential proposed more. The lowest form of that sort was taken, which needn't be the lowest in the cell. Where hops were searched, it then settled, step by step, into any lower minimum that it reaches with its charge kept, either over less than 0.2 eV or, if that minimum is no hop away, by a way no higher than its lowest hop. The film wasn't annealed about it. At +1 it's the ion F⁻ at the chosen O's site, or within 2.5 Å of it. At −1, r²SCAN searched for a form that traps two further electrons on metals, of which one lies within 4.2 Å of that site or of the ion. Where there is none, or the level (+1/−1) lies over the conduction edge, it's a shallow donor as far as this search shows, and any such trap is at most metastable. Its starts had the ion at or beside its site, so that form and level are for an ion that has had no time to diffuse away. Parting into a neutral vacancy and a distant ion is often lower, and is estimated apart, where both were calculated. That adds the vacancy's formation energy to that of the added ion that is its cell's lowest in r²SCAN, with no interaction or barrier. Charge 0 wasn't searched, since all three traps of one electron that we tested gave it to the band in a larger cell. A formation energy has the Fermi level at the same method's conduction edge, counts F from ½F₂ and O from ½O₂ at rest, and has Kumagai and Oba's correction for a charge's images. A level (q/q′) is the Fermi level at which those charges' lowest forms tie. Unless they say otherwise, levels are counted from the same method's conduction edge in the perfect cell, with its atoms at rest, so a positive one is in the band. The valence edge is that cell's highest filled level, and a level under it means that the holes would rather be in the band. Two charges' forms may lie at different places, and what is calculated from both then includes the energy of that move. The edges are from a 2×2×2 mesh through Γ. Electrons that spread over more than a quarter of the atoms are the band's, and give no value. Atoms' charges and spins, lengths and harmonic wavenumbers are r²SCAN's, the last with all but the defect's own atoms held. A free energy adds the ideal gases, those atoms' modes and an O₂'s spin states, less the chosen O's three modes for each O of the film that those atoms include or replace, and no other change in the film's vibrations or edges. To see whether the glass itself had relaxed, each of r²SCAN's forms was undone and relaxed, which can miss a gain. A form one hop away wasn't, and may include one. It's the end of a hop that was recorded, and others may end lower. In, Ga and Zn count as bonded to O, F or N within 2.65, 2.35 and 2.5 Å, and to Cl within 0.35 more. Two anions are bonded within 2.1 Å, or 2.3 with Cl. A metal's count of O leaves out an added O₂. Its bond to O is broken or made if it passes that length by 0.15 Å on both sides. Coordinates are in Å from the middle of the defect's anions, or from the O that has most of a lone hole, as are a form's distances to the chosen site and to other forms. The film's change leaves out any atom that is added or taken out, with its bonds.", "film's_making": "The film is modelled by 7 cubic, periodic and stoichiometric cells of 162 atoms, with no surface and no hydrogen of their own. A learned potential cooled each from a melt, at 10 K/ps from 1,900 to 700 K, at no pressure. 3 more of this film's cells were dropped for beginning to crystallise. r²SCAN relaxed the cells to zero pressure, though a cube keeps a shear stress of about 1 GPa, and aged them: it put a vacancy (neutral, and +2) or a proton at each O, or a hydride beside each metal atom, relaxed, undid that and relaxed again, and kept any form that was over 0.04 eV lower with no O–O or metal–metal bond. A wider search can still find lower ones. A sputtered or ALD film isn't made so, and its structure may differ.", "known_errors": "At 30 sites of ten such defects in three compositions, r²SCAN's search was repeated with up to twice the starts and other random shakes. Of their 55 forms, 51 kept their energy within 0.05 eV. The other four differed by 0.3 to 0.5 eV (20 to 35% of r²SCAN's mean gap), two each way, so a search can miss a lower form. The two that fell were among the five traps beside F or Cl, so the level (+1/−1) may well be too high, there by 0.15 eV. In cells four times as large, relaxed again in r²SCAN at the lower cutoff and with no new search, 55 formation energies moved by 0.13 eV, and 39 levels by 0.12 (root mean squares; both about 9% of that gap). Those of charged added O, of two holes and of two trapped electrons moved by up to 0.5. At the same structures, 16 r²SCAN levels differed in VASP by 0.04 eV, and 47 formation energies by 0.08 (root mean squares; 3 and 6% of that gap). From each method's conduction edge, 27 two-electron levels of added O, and of N, F or Cl in an O's place, lay on average 0.60 eV higher in r²SCAN than in the RPA with G₀W₀'s edge, and 0.42 higher in HSE06 (20 and 14% of G₀W₀'s gap). DD-PBE0's and HISS's differed from the RPA's by 2 and 4% of it (root mean squares).", "lab_check": "No energy or level of this defect in an amorphous film was compared with a measurement, so those and their trends with composition are unchecked. In crystals, the enthalpies of making ZnF₂ and GaF₃ from their metals' oxides and F₂, with O₂ given off, were compared with measured ones, at 298 K and with r²SCAN's harmonic modes. HSE06's were 2.5% off (0.05 eV for each F; a root mean square), within our bar of 0.2 eV, r²SCAN's and DD-PBE0's 3%, and HISS's 6%. In crystalline In₂O₃ and ZnO, r²SCAN's search found no form that traps further electrons. That agrees with measured films of In₂O₃ and (Mg,Zn)O, in which F is a shallow donor, though most of their F gives no carrier. HSE06's gap of amorphous InGaZnO₄ is 21% under measured ones, and DD-PBE0's and HISS's are 8 to 9% over.", "cell": {"atoms": "In24 Ga12 Zn36 O90", "side_Å": 12.76, "film's_density_g/cm³": 6.06}, "site": "cell 7, site 80 (GaZn2), an O that was chosen at random, apart from its cell's others", "that_O_in_the_perfect_film": {"its_metals_(and_how_many_O_each_has)": "Ga at 1.78 Å (4 O), Zn at 1.88 Å (4 O), Zn at 1.97 Å (4 O)", "Bader_charge_e": -1.29, "electron's_potential_energy_over_the_mean_at_O_eV": 0.37, "atoms_within_3.5_Å_of_it_xyz": "O 0.00 0.00 0.00; Ga -0.60 -1.38 -0.96; Zn -0.63 1.32 1.18; Zn 1.63 0.87 -0.69; O 2.59 -0.76 0.15; O 0.03 2.73 -0.12; O -0.59 -2.94 0.03; Zn 1.91 -1.53 1.79; O 0.79 -2.03 -2.11; O -2.28 -1.33 -1.72; O 0.96 1.87 2.34; O -1.43 1.64 -2.45; O 1.69 0.86 -2.75; O 0.38 -1.71 2.97"}, "cell's_gap_eV": {"r²SCAN": 1.11, "HSE06": 2.24, "DD-PBE0": 3.03, "HISS": 3.15, "HSE06, relaxed": 2.29}, "calculated_static_permittivity_in_the_correction": 14.4, "charges": [{"charge": "+1", "starting_structures": "26", "it_is": "a fluoride ion", "its_anions": [{"atom": "F", "its_metals_(and_how_many_O_each_has)": "Ga at 1.84 Å (3 O), Zn at 2.04 Å (3 O), Zn at 2.48 Å (4 O)", "Bader_charge_e": -0.79}], "from_the_chosen_site_Å": 0.37, "film's_change": {"furthest_move": "O by 0.28 Å"}, "atoms_within_3.5_Å_xyz": "F 0.00 0.00 0.00; Ga -0.36 -1.36 -1.19; Zn -0.26 1.57 1.28; Zn 2.01 1.19 -0.84; O 0.48 2.61 -0.28; O 2.75 -0.52 0.00; O -0.27 -2.84 -0.12; O -2.01 -1.15 -1.90; O 1.11 -1.79 -2.23; Zn 2.23 -1.39 1.68; O 1.36 1.93 2.25; O -1.08 1.71 -2.59; O 0.68 -1.59 2.82; O -1.98 2.08 1.72", "its_own_atoms'_wavenumbers_cm⁻¹": [512, 178, 147], "formation_energy_eV": {"r²SCAN": -1.23, "HSE06": -1.02, "DD-PBE0": -0.68, "HISS": -0.65, "HSE06, relaxed": -0.98}, "of_which_the_images'_correction_in_r²SCAN_eV": 0.12, "to_add_for_a_free_energy_eV": {"against": "1 bar of F₂ and 0.2 bar of O₂", "100 °C": -0.08, "250 °C": -0.11, "400 °C": -0.14}}, {"charge": "−1", "starting_structures": "43, of which 30 shared their charge with a band, or had no bond to hold it", "it_is": "a fluoride ion, with two electrons trapped near it", "its_anions": [{"atom": "F", "its_metals_(and_how_many_O_each_has)": "Ga at 1.90 Å (2 O), Zn at 2.05 Å (3 O), Zn at 2.25 Å (4 O)", "Bader_charge_e": -0.79}], "trapped_electrons": {"of_the_highest_filled_level": "Ga with 2 O has 17% (and gains 0.61 e), Ga with 4 O has 14% (and gains 0.53 e)", "closest_of_those_metals": "Ga–Ga at 2.41 Å, against 3.88 in the perfect film"}, "from_the_chosen_site_Å": 0.31, "film's_change": {"furthest_move": "Ga by 1.33 Å", "move_over_0.5_Å": "2 Ga, 4 O and 1 Zn", "bonds_broken": "2 Ga–O and 2 Zn–O", "bonds_made": "3 In–O and 1 Zn–O"}, "atoms_within_3.5_Å_xyz": "F 0.00 0.00 0.00; Ga -1.28 -1.41 -0.10; Zn -0.29 1.51 1.36; Zn 1.85 1.05 -0.73; O 0.38 2.57 -0.21; O 2.63 -0.61 0.12; O -0.08 -2.85 -0.15; O -2.24 -1.32 -1.70; Zn 2.13 -1.50 1.82; O -1.19 1.66 -2.52; O 1.30 1.97 2.35; O -2.02 1.99 1.85; O 0.83 -1.04 3.17; O 1.95 0.92 -2.71", "its_own_atoms'_wavenumbers_cm⁻¹": [430, 264, 155], "trapped_electrons'_Kohn–Sham_level_from_the_conduction_edge_eV": {"r²SCAN": -0.51, "HSE06": -1.21, "DD-PBE0": -1.96, "HISS": -1.83, "HSE06, relaxed": -1.25}, "formation_energy_eV": {"r²SCAN": 0.52, "HSE06": 0.37, "DD-PBE0": 0.03, "HISS": 0.15, "HSE06, relaxed": 0.33}, "of_which_the_images'_correction_in_r²SCAN_eV": 0.1, "to_add_for_a_free_energy_eV": {"against": "1 bar of F₂ and 0.2 bar of O₂"}}], "between_the_charges'_forms_in_r²SCAN_Å": {"+1 and −1": 0.1}, "levels_from_the_conduction_edge_eV": {"(+1/−1)": {"r²SCAN": 0.87, "HSE06": 0.69, "DD-PBE0": 0.35, "HISS": 0.4, "HSE06, relaxed": 0.65}}, "stablest_of_these_charges_at_the_conduction_edge,_before_any_hop": {"r²SCAN": "+1", "HSE06": "+1", "DD-PBE0": "+1", "HISS": "+1", "HSE06, relaxed": "+1"}, "those_methods_agree_on_it": true, "formation_energy_of_this_site's_bare_vacancy,_before_any_settling_elsewhere,_by_charge_eV": {"+2": {"r²SCAN": 2.93, "HSE06": 3.39, "DD-PBE0": 4.12, "HISS": 4.79, "HSE06, relaxed": 3.45}, "0": {"r²SCAN": 3.29, "HSE06": 3.21, "DD-PBE0": 3.24, "HISS": 3.75, "HSE06, relaxed": 3.2}}, "energy_of_filling_it_from_½F₂,_with_electrons_at_the_conduction_edge_eV": {"from charge 0 to +1": {"r²SCAN": -4.52, "HSE06": -4.22, "DD-PBE0": -3.92, "HISS": -4.4, "HSE06, relaxed": -4.19}, "from charge +2 to +1": {"r²SCAN": -4.16, "HSE06": -4.41, "DD-PBE0": -4.8, "HISS": -5.43, "HSE06, relaxed": -4.43}}, "if_it_parts_into_that_vacancy_and_a_distant_ion": {"added_ions_compared_in_this_cell": 2, "formation_energy_of_the_lowest_at_−1_eV": {"r²SCAN": -3.01, "HSE06": -2.95, "DD-PBE0": -3.32, "HISS": -3.58, "HSE06, relaxed": -2.98}, "its_sum_with_the_neutral_vacancy's_eV": {"r²SCAN": 0.27, "HSE06": 0.26, "DD-PBE0": -0.08, "HISS": 0.18, "HSE06, relaxed": 0.23}, "that_sum_over_the_searched_form_at_−1_eV": {"r²SCAN": -0.25, "HSE06": -0.11, "DD-PBE0": -0.1, "HISS": 0.02, "HSE06, relaxed": -0.1}, "level_(+1/−1)_with_that_sum,_from_the_conduction_edge_eV": {"r²SCAN": 0.75, "HSE06": 0.64, "DD-PBE0": 0.3, "HISS": 0.41, "HSE06, relaxed": 0.6}}, "notes": ["At charge −1, in r²SCAN, the highest filled level lies within 0.55 eV of the conduction edge, so in a larger cell the band may take its electrons.", "In r²SCAN, HSE06, DD-PBE0, HISS and relaxed HSE06 it's a shallow donor here, unless the ion can leave its site behind, and this form at −1 is at most metastable."], "note_on_the_runs": "A run of rough relaxations has up to four, with the time of all and the steps of the longest.", "run_times": ["rough r²SCAN relaxations of a search, in our DFT code, 29 runs (162 atoms): 136 to 2,092 s each on 4 vCPUs (AMD EPYC, Intel Xeon).", "relaxations with a learned potential, and not DFT (162 atoms): 7 s on one shared H100.", "r²SCAN relaxation and single point, in our DFT code, 2 runs (162 atoms): 366 to 449 s each on 8 vCPUs (Intel Xeon).", "single points in HSE06, DD-PBE0, HISS, with the search for lower states, in our DFT code, 3 runs (162 atoms): 44 to 65 s each on one H100.", "HSE06 relaxation and single point, in our DFT code, 2 runs (162 atoms): 26 to 29 s each on one H100.", "r²SCAN force constants by finite differences, in our DFT code, 3 runs (162 atoms): 241 to 277 s each on 8 vCPUs (AMD EPYC, Intel Xeon).", "the molecule F₂ in each method, with its modes, in our DFT code (2 atoms): 148 s on 8 vCPUs (AMD EPYC).", "the molecule O₂ in each method, in our DFT code (2 atoms): 46 s on one H200.", "rough r²SCAN relaxations of a search, in our DFT code (162 atoms): 7 s on one H200.", "r²SCAN relaxation and single point, in our DFT code (162 atoms): 12 s on one H200.", "HSE06 relaxation and single point, in our DFT code (162 atoms): 19 s on one H200.", "single points in r²SCAN, HSE06, DD-PBE0, HISS, with the search for lower states, in our DFT code (162 atoms): 110 s on one H200.", "single points in HSE06, with the search for lower states, in our DFT code (162 atoms): 32 s on one H200."]}